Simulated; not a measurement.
{"formula": "AuSb2As", "space_group": "Pmm2", "property": "band gap", "method": {"name": "HSE06, without phonons or spin–orbit coupling, but for the values that name the coupling", "program": "dft", "known_error": "In our tests HSE06 closed several narrow gaps, of up to 0.3 eV, and an optical one of 0.75 eV. A zero can also be false where the real crystal has a lower symmetry."}, "structure": {"cell": {"a": 3.942, "b": 5.712, "c": 4.262}, "sites": [["Au", "1a", 0, 0, 0], ["Sb", "1b", 0, 0.5, 0.032], ["Sb", "1c", 0.5, 0, 0.5026], ["As", "1d", 0.5, 0.5, 0.4561]], "relaxed_in": "r²SCAN", "starting_structure": "a calculated one from the Alexandria database"}, "values": {"band_gap_eV": 0.0, "band_gap_with_spin_orbit_eV": 0.0}, "ground_state": {"method": "r²SCAN", "program": "dft", "energy_above_hull_meV_per_atom": 40, "band_gap_eV": 0.0, "band_gap_with_spin_orbit_eV": 0.0, "magnetic_order": "none"}, "notes_on_the_results": {"notes": ["When HSE06 is made self-consistent with spin–orbit coupling, there is still no gap."]}, "run_times": {"this_property": ["HSE06 single point with band energies (4 atoms, 245 k-points, bands at 10 k-points): 22 s on 16 vCPUs (AMD EPYC).", "r²SCAN+SOC single point with band energies (4 atoms, 280 k-points, with a search for the band edges over many further k-points): 14 s on 16 vCPUs (AMD EPYC).", "HSE06+SOC single point with band energies (4 atoms, 245 k-points, bands at 4 k-points): 2.4 min on 16 vCPUs (AMD EPYC).", "Together these used 49 vCPU-minutes."]}}